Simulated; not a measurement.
{"title": "The residual resistivity of amorphous Ta36Si54C10", "composition, at.%": {"Ta": 35.7, "Si": 54.3, "C": 10.0}, "series": ["The residual resistivity of amorphous Ta–Si–C with Ta:Si about 2:3", "The residual resistivity of amorphous Ta–Si–C with about 10 at.% C"], "method": "The Kubo–Greenwood formula, summed by our own script on the levels and velocities of plane-wave PAW DFT in VASP 6.6.1, in r²SCAN, PBEsol and LDA, all on structures that PBEsol relaxed at 520 eV on 2×2×2 k-points. Each method has one self-consistent run on each cell, on 8 other inequivalent k-points, at 400 eV, with a Gaussian smearing of 0.1 eV and the PBE PAW datasets C, Si and Ta. The runs have no spin, and no moments were tried. A periodic cell conducts perfectly by itself, so each one's conductivity, as a mean over directions, was summed with an added scattering rate η of 0.1 to 0.5 eV (a Lorentzian's half width), and fitted to 1/(ρ + aη) + cη. The result is the cells' mean ρ, and the extrapolation is our own. The atoms are at rest, so it leaves out phonons, as well as grain boundaries, surfaces, spin–orbit coupling and localisation beyond the cell.", "structures found by": "Three glasses of 140 atoms in a cube were quenched on the learned potential PET-MAD-XS, which has no spin, with every mass set to 40 u. Each random packing was held at 4200 K for 4 ps, cooled to 1260 K at a fixed volume, in 20 ps, and then further at zero pressure. The learned potential PET-MAD relaxed its atoms, and PBEsol then relaxed those and its volume. That is a far faster quench than any real one, and a deposited film may be less dense, differently ordered, partly crystalline or of several phases.", "our tests": "We haven't tested the size of the glass's cell, or the speed of its quench.", "lab check": "This method missed its lab check on glasses. r²SCAN (or PBEsol, for one with moments) was off by a factor of 1.5 on average, where our limit for passing is 1.35, against the measured resistivities of 14 amorphous alloys of transition metals with Si, Al or N. It was too low for 12 of them, and sevenfold too low for the richest in Si. It also put two of Ti with Si in the wrong order, among three pairs that differ only in composition. All were of two elements, only one had N, and none had Cu, Ru, Rh, Ir, B, C, O or two transition metals.", "doubts": ["In our lab check, glasses with 65% of Si or more came out too low, by up to sevenfold."], "results": {"r²SCAN": {"the residual resistivity, in µΩ·cm": 179, "the same from each cell alone, µΩ·cm": [186, 161, 189], "the same from η of 0.2 to 0.6 eV, µΩ·cm": 179, "states at the Fermi level, per eV and atom": 0.38}, "PBEsol": {"the residual resistivity, in µΩ·cm": 170, "the same from each cell alone, µΩ·cm": [177, 154, 180], "the same from η of 0.2 to 0.6 eV, µΩ·cm": 170, "states at the Fermi level, per eV and atom": 0.42}, "LDA": {"the residual resistivity, in µΩ·cm": 171, "the same from each cell alone, µΩ·cm": [178, 155, 180], "the same from η of 0.2 to 0.6 eV, µΩ·cm": 171, "states at the Fermi level, per eV and atom": 0.42}}, "the methods' range, as % of their mean": 5, "each element's rough share of the states at the Fermi level within the atoms' spheres, in r²SCAN, %": {"Ta": 80, "Si": 17, "C": 3}, "the relaxed cells, in PBEsol": {"density, g/cm³": 9.17, "shortest and typical distance from an atom of the first element to the nearest of the second, Å": {"C–C": [1.46, 3.06], "C–Ta": [2.06, 2.12], "C–Si": [1.84, 2.24], "Ta–Ta": [2.78, 2.94], "Ta–Si": [2.47, 2.58], "Si–Si": [2.24, 2.43]}}, "the first cell": {"vectors, Å": [[12.699, 0.0, 0.0], [0.0, 12.699, 0.0], [0.0, 0.0, 12.699]], "atoms, Å": [["C", 2.52, 8.71, 6.28], ["C", 2.05, 1.19, 7.03], ["C", 5.93, 9.81, 10.69], ["C", 2.91, 11.47, 8.76], ["C", 7.35, 9.75, 0.27], ["C", 10.25, 10.93, 7.58], ["C", 9.05, 10.48, 10.47], ["C", 6.87, 12.65, 9.89], ["C", 6.21, 4.62, 2.63], ["C", 11.19, 11.75, 2.87], ["C", 9.35, 9.47, 1.81], ["C", 0.1, 1.15, 3.91], ["C", 8.77, 6.36, 1.85], ["C", 11.25, 1.75, 6.5], ["Si", 5.23, 9.27, 8.95], ["Si", 5.33, 5.73, 8.66], ["Si", 4.22, 7.32, 10.17], ["Si", 12.3, 6.17, 9.21], ["Si", 8.45, 0.41, 3.51], ["Si", 1.14, 12.31, 4.36], ["Si", 9.95, 0.03, 1.57], ["Si", 5.89, 0.03, 2.78], ["Si", 6.71, 10.87, 7.83], ["Si", 5.44, 6.78, 5.32], ["Si", 2.09, 0.55, 12.61], ["Si", 7.67, 7.03, 11.41], ["Si", 10.04, 11.55, 11.91], ["Si", 4.74, 4.23, 1.18], ["Si", 1.13, 4.26, 0.52], ["Si", 9.53, 4.5, 7.35], ["Si", 3.43, 8.4, 1.76], ["Si", 1.39, 2.01, 8.86], ["Si", 10.01, 7.78, 4.89], ["Si", 9.38, 3.51, 9.42], ["Si", 6.47, 3.39, 9.58], ["Si", 10.88, 3.55, 0.83], ["Si", 1.41, 8.33, 7.85], ["Si", 4.79, 2.63, 6.6], ["Si", 9.83, 2.33, 3.08], ["Si", 11.66, 8.14, 12.42], ["Si", 3.33, 4.86, 4.34], ["Si", 2.31, 2.77, 3.95], ["Si", 5.37, 12.21, 6.39], ["Si", 10.47, 1.28, 9.59], ["Si", 1.45, 4.14, 7.4], ["Si", 3.0, 10.84, 11.98], ["Si", 5.55, 9.5, 12.56], ["Si", 2.59, 6.05, 1.24], ["Si", 10.02, 7.13, 10.2], ["Si", 2.83, 5.98, 11.52], ["Si", 1.39, 10.63, 1.21], ["Si", 3.87, 1.25, 10.87], ["Si", 4.04, 5.05, 6.7], ["Si", 3.49, 3.53, 11.62], ["Si", 7.43, 6.03, 3.32], ["Si", 8.33, 3.32, 4.92], ["Si", 1.85, 2.22, 1.61], ["Si", 7.12, 0.67, 0.47], ["Si", 12.7, 11.91, 12.31], ["Si", 7.16, 11.17, 4.51], ["Si", 6.8, 7.55, 7.56], ["Si", 12.08, 5.65, 1.7], ["Si", 2.02, 6.83, 3.48], ["Si", 5.82, 9.37, 3.13], ["Si", 2.42, 5.9, 8.85], ["Si", 4.67, 2.13, 3.52], ["Si", 4.08, 11.16, 4.41], ["Si", 0.52, 1.94, 11.28], ["Si", 1.97, 8.32, 12.12], ["Si", 1.57, 12.09, 7.32], ["Si", 2.86, 0.24, 2.72], ["Si", 6.24, 2.91, 12.2], ["Si", 11.72, 12.03, 10.2], ["Si", 7.14, 3.61, 7.22], ["Si", 12.1, 8.93, 3.92], ["Si", 11.15, 10.7, 5.93], ["Si", 9.53, 7.51, 7.88], ["Si", 5.05, 12.24, 12.41], ["Si", 8.19, 4.43, 11.22], ["Si", 7.77, 8.29, 4.34], ["Si", 8.66, 2.59, 0.36], ["Si", 0.1, 8.37, 10.21], ["Si", 5.42, 7.12, 0.28], ["Si", 0.8, 4.33, 4.97], ["Si", 11.26, 3.71, 11.0], ["Si", 1.71, 9.76, 3.32], ["Si", 12.4, 5.88, 11.87], ["Si", 8.66, 12.35, 5.99], ["Si", 0.31, 10.31, 8.71], ["Si", 12.03, 5.48, 6.81], ["Ta", 0.56, 1.93, 5.81], ["Ta", 10.87, 1.31, 12.19], ["Ta", 7.89, 5.76, 8.97], ["Ta", 0.96, 10.07, 5.79], ["Ta", 12.04, 6.24, 4.26], ["Ta", 5.97, 9.3, 5.83], ["Ta", 9.77, 10.38, 3.77], ["Ta", 11.31, 10.34, 1.25], ["Ta", 8.8, 11.91, 8.81], ["Ta", 9.83, 4.85, 2.88], ["Ta", 10.42, 7.71, 2.21], ["Ta", 2.57, 9.46, 9.82], ["Ta", 4.32, 1.67, 0.88], ["Ta", 11.76, 3.2, 8.2], ["Ta", 7.04, 2.65, 2.4], ["Ta", 4.86, 11.63, 9.92], ["Ta", 7.7, 8.96, 9.61], ["Ta", 4.77, 6.32, 2.71], ["Ta", 1.64, 12.32, 10.22], ["Ta", 7.53, 8.13, 1.67], ["Ta", 0.0, 0.22, 2.02], ["Ta", 9.26, 9.1, 12.2], ["Ta", 6.59, 1.3, 5.11], ["Ta", 6.45, 1.11, 8.22], ["Ta", 3.65, 0.83, 8.28], ["Ta", 7.36, 11.31, 11.48], ["Ta", 8.1, 1.56, 10.67], ["Ta", 9.2, 1.8, 7.2], ["Ta", 7.83, 11.08, 1.85], ["Ta", 10.91, 0.48, 4.6], ["Ta", 3.34, 0.76, 5.35], ["Ta", 3.93, 7.64, 7.52], ["Ta", 7.23, 5.19, 0.78], ["Ta", 4.15, 10.92, 1.76], ["Ta", 10.84, 3.62, 5.35], ["Ta", 3.62, 10.43, 7.07], ["Ta", 11.69, 12.58, 7.68], ["Ta", 1.12, 4.32, 10.5], ["Ta", 9.92, 5.99, 12.65], ["Ta", 3.79, 3.53, 9.0], ["Ta", 1.82, 6.56, 6.02], ["Ta", 11.82, 8.03, 6.73], ["Ta", 8.78, 9.66, 6.6], ["Ta", 0.65, 8.08, 1.63], ["Ta", 12.46, 3.11, 2.92], ["Ta", 5.5, 5.26, 11.16], ["Ta", 5.93, 4.32, 4.79], ["Ta", 8.15, 5.97, 5.75], ["Ta", 3.63, 8.61, 4.5], ["Ta", 10.6, 9.67, 9.31]]}, "notes_on_the_results": {"doubts": ["Up to 2 of a cell's light atoms ended within 1.6 Å of another, and so are bonded to each other."]}, "run_times": ["melting and quenching, on the learned potential PET-MAD-XS, 3 runs (140 atoms): 924 to 935 s each on 4 vCPUs (Intel Xeon).", "relaxations with the learned potential PET-MAD, and not DFT, 3 runs (140 atoms): 33 to 42 s each on 4 vCPUs (AMD EPYC).", "PBEsol relaxation, in VASP, 9 runs (140 atoms): 260 to 2,888 s each on 32 vCPUs (AMD EPYC, Intel Xeon).", "r²SCAN single point with optical matrix elements, in VASP, 3 runs (140 atoms): 707 to 883 s each on 32 vCPUs (AMD EPYC, Intel Xeon).", "PBEsol single point with optical matrix elements, in VASP, 3 runs (140 atoms): 422 to 558 s each on 32 vCPUs (AMD EPYC, Intel Xeon).", "LDA single point with optical matrix elements, in VASP, 3 runs (140 atoms): 444 to 599 s each on 32 vCPUs (AMD EPYC)."]}